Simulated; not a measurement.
{"material": "WC on c-BN(110)", "family": "contacts to nitride semiconductors", "design": {"semiconductor": "c-BN", "face": "(110)", "contact": "WC"}, "name": "WC on c-BN(110)", "semiconductor": "c-BN", "semiconductor_face": "(110)", "contact": "WC", "contact_structure": "WC type", "contact_space_group": "P-6m2", "spin": "none, so any magnetic order is left out", "terminating_element": null, "segregated_element": null, "method": "Periodic cells of alternating semiconductor and contact, each with two interfaces and its own orientation of the contact, which takes the strain. The learned potential PET-MAD chose each cell's endings and arrangement. Our DFT code then relaxed all but the semiconductor's middle in r²SCAN (PAW, 480 eV). A barrier joins r²SCAN's Fermi level to the bulk's HSE06 band edges through the electrostatic potential in that middle, with spin–orbit coupling in the valence edge. It and the interface energy are means of the cell's two interfaces. The interface energy is against the bulk semiconductor and the strained contact, whose strain energy is the learned potential's, at the chemical potentials given, which are in the middle of any range that is left free, and against the pure element for any added atoms. That with no reservoir has each cell at the potentials that favour it least, of those that the two crystals allow. A relaxation has settled once its forces are under 0.12 eV/Å and the next step promises under 0.03 eV, or once they are under 0.35 eV/Å and two steps have gained under 0.03 eV.", "check_against_measurements": {"summary": "This method failed its comparison with measurements on such contacts. Against published electron barriers of 13 contacts on GaN and AlN, it was 1.16 eV off (root mean square), though studies of n-type and p-type layers differ by more than that among themselves. Within one study, the difference between two contacts was 1.00 eV off, which is worse than the 0.42 eV of predicting none. AlGaN₂, BN, most compounds and interface energies are unchecked. That comparison came before the search was made to favour stoichiometric faces, and a rerun of most of its cases was still worse than predicting none. The calculated gaps of GaN and AlN are 3.15 and 5.61 eV, against a measured 3.43 (Liu et al., MRS Proceedings) and 6.02 (Physical Review B 82, 075208, 2010). So these values are this method's, and aren't known to be a real contact's.", "properties": {}}, "notes": ["with one cell, the barrier is that of the arrangement found, and another search could give a different one", "every interface is clean and at 0 K; the search lets the outer 3 to 4 Å of each crystal mix, which for a reactive metal can take up most or all of the contact, as that may be only 11 Å thick", "the search is short and can miss the lowest arrangement, and the barriers have no image lowering or band bending", "the k-mesh is shifted to leave out the zone's centre, so states at a band's very edge aren't sampled; a negative barrier means that the Fermi level lies in the band, and its size is rough", "VASP supplied the band edges' small steps from the k-mesh to the true extrema, and the spin–orbit shift", "in choosing the cells, any more or less N than a stoichiometric face has was priced at whichever end of the semiconductor's range of chemical potentials favours it least"], "electron_barrier_eV": 3.15, "hole_barrier_eV": 2.63, "hse06_band_gap_eV": 5.78, "interface_energy_J_per_m2": 4.42, "interface_energy_with_no_reservoir_J_per_m2": 4.67, "values_are": "means over the cells", "cells_without_a_result": 0, "barrier_standard_error_eV": 0.27, "barrier_standard_error_is": "from the 0.27 eV by which such a contact's cells usually scatter", "chemical_potentials_against_the_elements_eV": {"B": -1.32, "N": -1.32, "W": -0.23, "C": -0.23}, "cells": [{"contact_face": "(0001)", "contact_strains_percent": [1.3, -0.8], "area_angstrom2": 36.9, "formula": "C20B64N64W25", "electron_barrier_eV": 3.15, "hole_barrier_eV": 2.63, "interface_energy_J_per_m2": 4.42, "k_mesh": [6, 4, 1], "largest_force_eV_per_angstrom": 0.312, "relaxation_settled": true, "thickest_mixed_layer_angstrom": 0.0, "contact_atoms": 45, "contact_atoms_over_3.6_angstrom_from_the_semiconductors": 29, "structure_from_the_learned_potential": {"lattice_angstrom": [[-5.11, 0.0, 0.0], [-2.555, -7.227, 0.0], [1.28, -2.525, 34.355]], "species": ["W", "W", "W", "W", "W", "C", "C", "C", "C", "C", "W", "W", "W", "W", "W", "N", "B", "B", "B", "B", "N", "N", "N", "N", "N", "B", "N", "B", "N", "B", "B", "N", "B", "B", "N", "B", "N", "B", "N", "B", "B", "N", "B", "N", "B", "N", "N", "B", "B", "N", "B", "N", "B", "N", "N", "N", "N", "N", "N", "B", "B", "B", "B", "N", "N", "N", "N", "B", "B", "B", "B", "N", "N", "N", "N", "B", "B", "B", "B", "N", "N", "N", "N", "B", "B", "B", "B", "N", "N", "N", "N", "B", "B", "B", "B", "N", "N", "N", "N", "B", "B", "B", "B", "N", "N", "B", "N", "N", "B", "B", "B", "B", "N", "N", "N", "B", "N", "B", "B", "N", "B", "B", "N", "N", "B", "B", "N", "B", "B", "N", "B", "N", "B", "N", "N", "N", "N", "B", "N", "B", "B", "B", "N", "W", "W", "W", "W", "W", "C", "C", "C", "C", "C", "W", "W", "W", "W", "W", "C", "C", "C", "C", "C", "W", "W", "W", "W", "W", "C", "C", "C", "C", "C"], "cartesian_positions_angstrom": [[-2.561, -4.342, -14.351], [-7.667, -7.24, -14.321], [-5.111, -5.786, -14.325], [-5.115, -2.892, -14.31], [-2.558, -1.451, -14.306], [-5.988, -4.322, -12.916], [-3.403, -5.806, -12.912], [-3.418, -2.901, -12.892], [-5.968, -7.212, -12.882], [-0.853, -1.462, -12.863], [-2.565, -4.365, -11.568], [-5.129, -5.713, -11.51], [-7.631, -7.22, -11.494], [-2.552, -1.448, -11.482], [-5.132, -2.958, -11.431], [-5.119, -4.524, -9.626], [-3.818, -5.367, -9.552], [-6.415, -5.374, -9.534], [-1.248, -1.76, -9.513], [-3.855, -1.77, -9.503], [-5.104, -0.88, -9.509], [-2.56, -4.531, -9.492], [-2.557, -0.995, -9.466], [-3.841, -6.337, -8.326], [-6.381, -6.328, -8.311], [-5.114, -7.228, -8.306], [-3.846, -2.739, -8.3], [-5.113, -3.61, -8.293], [-1.269, -2.734, -8.299], [-2.558, -3.6, -8.287], [-2.548, -7.206, -8.276], [-5.113, -4.519, -7.033], [-3.832, -5.418, -7.019], [-6.387, -5.417, -7.011], [-2.562, -0.906, -7.018], [-3.836, -1.809, -7.015], [-2.554, -4.514, -7.017], [-1.279, -1.806, -7.006], [-5.11, -0.9, -7.012], [-5.11, -7.223, -5.745], [-5.109, -3.608, -5.741], [-3.835, -6.32, -5.753], [-2.552, -3.615, -5.74], [-6.389, -6.319, -5.75], [-2.558, -7.222, -5.738], [-3.828, -2.707, -5.751], [-1.28, -2.712, -5.749], [-6.389, -5.417, -4.47], [-3.831, -5.415, -4.475], [-5.112, -4.519, -4.473], [-3.83, -1.805, -4.468], [-2.557, -0.898, -4.472], [-1.279, -1.803, -4.475], [-5.109, -0.903, -4.467], [-2.555, -4.515, -4.471], [-6.387, -6.323, -3.194], [-3.832, -6.323, -3.194], [-3.832, -2.71, -3.194], [-1.278, -2.71, -3.194], [-5.11, -3.613, -3.194], [-2.555, -3.613, -3.194], [-2.555, 0.0, -3.194], [0.0, 0.0, -3.194], [-5.11, -4.517, -1.916], [-2.555, -4.517, -1.916], [-2.555, -0.903, -1.916], [-5.11, -0.903, -1.916], [-3.832, -1.807, -1.916], [-1.278, -1.807, -1.916], [-3.832, -5.42, -1.916], [-6.387, -5.42, -1.916], [-3.832, -2.71, -0.639], [-1.278, -2.71, -0.639], [-3.832, -6.323, -0.639], [-6.387, -6.323, -0.639], [-2.555, 0.0, -0.639], [0.0, 0.0, -0.639], [-2.555, -3.613, -0.639], [-5.11, -3.613, -0.639], [-2.555, -0.903, 0.639], [-5.11, -0.903, 0.639], [-2.555, -4.517, 0.639], [-5.11, -4.517, 0.639], [-3.832, -5.42, 0.639], [-6.387, -5.42, 0.639], [-1.278, -1.807, 0.639], [-3.832, -1.807, 0.639], [-3.832, -6.323, 1.916], [-6.387, -6.323, 1.916], [-1.278, -2.71, 1.916], [-3.832, -2.71, 1.916], [-2.555, -3.613, 1.916], [-5.11, -3.613, 1.916], [0.0, 0.0, 1.916], [-2.555, 0.0, 1.916], [-2.555, -4.517, 3.194], [-5.11, -4.517, 3.194], [-5.11, -0.903, 3.194], [-2.555, -0.903, 3.194], [-1.278, -1.807, 3.194], [-3.832, -1.807, 3.194], [-6.387, -5.42, 3.194], [-3.832, -5.42, 3.194], [-3.832, -2.71, 4.468], [-6.39, -6.324, 4.47], [-5.107, -7.221, 4.468], [-3.832, -6.322, 4.463], [-1.279, -2.708, 4.472], [-5.111, -3.607, 4.469], [-2.557, -7.223, 4.471], [-2.553, -3.607, 4.47], [-3.829, -1.802, 5.735], [-2.55, -0.899, 5.745], [-5.11, -0.903, 5.745], [-5.103, -4.51, 5.752], [-3.831, -5.426, 5.738], [-2.557, -4.518, 5.742], [-1.275, -1.802, 5.739], [-6.382, -5.414, 5.738], [-3.836, -2.709, 7.01], [-2.554, -7.229, 7.007], [-5.106, -7.223, 7.007], [-3.829, -6.323, 7.013], [-6.388, -6.324, 7.011], [-2.556, -3.616, 7.008], [-5.112, -3.612, 7.019], [-1.28, -2.715, 7.026], [-3.832, -1.794, 8.286], [-3.829, -5.403, 8.28], [-5.121, -0.928, 8.301], [-1.281, -1.8, 8.286], [-2.546, -0.922, 8.298], [-6.387, -5.418, 8.309], [-2.553, -4.521, 8.31], [-5.113, -4.521, 8.319], [-6.387, -6.411, 9.472], [-3.834, -2.719, 9.495], [-2.574, -7.185, 9.506], [-3.828, -6.304, 9.51], [-5.082, -7.181, 9.517], [-2.584, -3.569, 9.533], [-5.092, -3.56, 9.551], [-1.287, -2.715, 9.621], [-1.296, -1.149, 11.432], [-6.383, -6.871, 11.487], [-3.799, -5.417, 11.494], [-6.406, -3.904, 11.509], [-3.842, -2.558, 11.572], [-4.686, -6.879, 12.866], [-2.135, -5.402, 12.883], [-4.696, -1.092, 12.894], [-4.681, -3.998, 12.913], [-2.156, -2.512, 12.919], [-6.389, -6.868, 14.309], [-1.282, -1.082, 14.312], [-6.388, -3.977, 14.327], [-3.834, -5.43, 14.324], [-3.838, -2.533, 14.355], [-4.696, -1.083, 15.752], [-4.691, -6.87, 15.744], [-2.136, -5.424, 15.747], [-4.692, -3.982, 15.762], [-2.132, -2.531, 15.757], [-3.835, -2.533, 17.182], [-1.28, -1.086, 17.177], [-6.39, -6.867, 17.175], [-3.835, -5.423, 17.178], [-6.39, -3.978, 17.184], [-4.692, -1.09, 18.596], [-4.687, -6.864, 18.6], [-2.141, -5.418, 18.602], [-4.69, -3.979, 18.614], [-2.135, -2.532, 18.61]]}, "structure_relaxed_in_r2scan": {"lattice_angstrom": [[-5.11, 0.0, 0.0], [-2.555, -7.227, 0.0], [1.281, -2.528, 34.4]], "species": ["W", "W", "W", "W", "W", "C", "C", "C", "C", "C", "W", "W", "W", "W", "W", "N", "B", "B", "B", "B", "N", "N", "N", "N", "N", "B", "N", "B", "N", "B", "B", "N", "B", "B", "N", "B", "N", "B", "N", "B", "B", "N", "B", "N", "B", "N", "N", "B", "B", "N", "B", "N", "B", "N", "N", "N", "N", "N", "N", "B", "B", "B", "B", "N", "N", "N", "N", "B", "B", "B", "B", "N", "N", "N", "N", "B", "B", "B", "B", "N", "N", "N", "N", "B", "B", "B", "B", "N", "N", "N", "N", "B", "B", "B", "B", "N", "N", "N", "N", "B", "B", "B", "B", "N", "N", "B", "N", "N", "B", "B", "B", "B", "N", "N", "N", "B", "N", "B", "B", "N", "B", "B", "N", "N", "B", "B", "N", "B", "B", "N", "B", "N", "B", "N", "N", "N", "N", "B", "N", "B", "B", "B", "N", "W", "W", "W", "W", "W", "C", "C", "C", "C", "C", "W", "W", "W", "W", "W", "C", "C", "C", "C", "C", "W", "W", "W", "W", "W", "C", "C", "C", "C", "C"], "cartesian_positions_angstrom": [[-2.57, -4.331, -14.39], [-7.67, -7.225, -14.364], [-5.121, -5.78, -14.368], [-5.121, -2.886, -14.361], [-2.562, -1.443, -14.362], [-5.993, -4.33, -12.948], [-3.407, -5.794, -12.952], [-3.428, -2.887, -12.932], [-5.978, -7.211, -12.912], [-0.844, -1.447, -12.907], [-2.591, -4.338, -11.6], [-5.148, -5.725, -11.56], [-7.644, -7.21, -11.524], [-2.533, -1.447, -11.55], [-5.163, -2.949, -11.516], [-5.12, -4.56, -9.634], [-3.8, -5.358, -9.518], [-6.43, -5.376, -9.512], [-1.249, -1.76, -9.526], [-3.86, -1.747, -9.507], [-5.112, -0.876, -9.493], [-2.555, -4.526, -9.502], [-2.554, -1.0, -9.508], [-3.834, -6.331, -8.315], [-6.382, -6.334, -8.308], [-5.107, -7.234, -8.331], [-3.851, -2.74, -8.308], [-5.12, -3.621, -8.295], [-1.269, -2.737, -8.3], [-2.556, -3.604, -8.302], [-2.555, -7.212, -8.282], [-5.107, -4.531, -7.025], [-3.834, -5.421, -7.026], [-6.386, -5.421, -7.017], [-2.553, -0.911, -7.031], [-3.837, -1.804, -7.017], [-2.558, -4.527, -7.018], [-1.275, -1.806, -7.019], [-5.114, -0.902, -7.01], [-5.111, -7.234, -5.754], [-5.104, -3.614, -5.746], [-3.835, -6.321, -5.753], [-2.556, -3.618, -5.748], [-6.386, -6.326, -5.746], [-2.555, -7.231, -5.738], [-3.833, -2.71, -5.748], [-1.272, -2.713, -5.746], [-6.382, -5.418, -4.47], [-3.832, -5.42, -4.468], [-5.106, -4.515, -4.472], [-3.837, -1.804, -4.472], [-2.557, -0.904, -4.472], [-1.276, -1.803, -4.466], [-5.112, -0.902, -4.465], [-2.554, -4.518, -4.47], [-6.387, -6.323, -3.194], [-3.832, -6.323, -3.194], [-3.832, -2.71, -3.194], [-1.278, -2.71, -3.194], [-5.11, -3.613, -3.194], [-2.555, -3.613, -3.194], [-2.555, 0.0, -3.194], [0.0, 0.0, -3.194], [-5.11, -4.517, -1.916], [-2.555, -4.517, -1.916], [-2.555, -0.903, -1.916], [-5.11, -0.903, -1.916], [-3.832, -1.807, -1.916], [-1.278, -1.807, -1.916], [-3.832, -5.42, -1.916], [-6.387, -5.42, -1.916], [-3.832, -2.71, -0.639], [-1.278, -2.71, -0.639], [-3.832, -6.323, -0.639], [-6.387, -6.323, -0.639], [-2.555, 0.0, -0.639], [0.0, 0.0, -0.639], [-2.555, -3.613, -0.639], [-5.11, -3.613, -0.639], [-2.555, -0.903, 0.639], [-5.11, -0.903, 0.639], [-2.555, -4.517, 0.639], [-5.11, -4.517, 0.639], [-3.832, -5.42, 0.639], [-6.387, -5.42, 0.639], [-1.278, -1.807, 0.639], [-3.832, -1.807, 0.639], [-3.832, -6.323, 1.916], [-6.387, -6.323, 1.916], [-1.278, -2.71, 1.916], [-3.832, -2.71, 1.916], [-2.555, -3.613, 1.916], [-5.11, -3.613, 1.916], [0.0, 0.0, 1.916], [-2.555, 0.0, 1.916], [-2.555, -4.517, 3.194], [-5.11, -4.517, 3.194], [-5.11, -0.903, 3.194], [-2.555, -0.903, 3.194], [-1.278, -1.807, 3.194], [-3.832, -1.807, 3.194], [-6.387, -5.42, 3.194], [-3.832, -5.42, 3.194], [-3.833, -2.714, 4.47], [-6.388, -6.323, 4.47], [-5.107, -7.224, 4.469], [-3.832, -6.316, 4.472], [-1.276, -2.71, 4.473], [-5.111, -3.617, 4.474], [-2.558, -7.224, 4.468], [-2.553, -3.615, 4.471], [-3.826, -1.81, 5.745], [-2.547, -0.906, 5.745], [-5.106, -0.906, 5.746], [-5.114, -4.52, 5.753], [-3.832, -5.415, 5.742], [-2.55, -4.518, 5.751], [-1.272, -1.809, 5.751], [-6.386, -5.43, 5.752], [-3.836, -2.71, 7.017], [-2.551, -7.226, 7.019], [-5.101, -7.227, 7.019], [-3.826, -6.318, 7.008], [-6.381, -6.33, 7.03], [-2.559, -3.608, 7.018], [-5.112, -3.61, 7.021], [-1.282, -2.721, 7.036], [-3.828, -1.79, 8.303], [-3.832, -5.398, 8.278], [-5.121, -0.931, 8.305], [-1.277, -1.808, 8.302], [-2.537, -0.93, 8.303], [-6.389, -5.422, 8.324], [-2.552, -4.524, 8.302], [-5.115, -4.523, 8.316], [-6.385, -6.413, 9.502], [-3.83, -2.721, 9.497], [-2.583, -7.162, 9.501], [-3.829, -6.282, 9.49], [-5.075, -7.17, 9.521], [-2.592, -3.566, 9.507], [-5.08, -3.544, 9.516], [-1.287, -2.747, 9.636], [-1.327, -1.138, 11.512], [-6.364, -6.864, 11.545], [-3.809, -5.398, 11.522], [-6.426, -3.916, 11.557], [-3.867, -2.528, 11.594], [-4.674, -6.864, 12.903], [-2.144, -5.402, 12.908], [-4.703, -1.077, 12.926], [-4.682, -3.985, 12.949], [-2.158, -2.521, 12.944], [-6.392, -6.861, 14.357], [-1.286, -1.076, 14.356], [-6.396, -3.971, 14.364], [-3.835, -5.416, 14.361], [-3.845, -2.522, 14.385], [-4.699, -1.074, 15.778], [-4.696, -6.862, 15.769], [-2.14, -5.414, 15.771], [-4.695, -3.974, 15.781], [-2.14, -2.523, 15.78], [-3.841, -2.527, 17.201], [-1.285, -1.08, 17.196], [-6.396, -6.861, 17.193], [-3.84, -5.417, 17.198], [-6.395, -3.971, 17.199], [-4.695, -1.084, 18.615], [-4.694, -6.86, 18.614], [-2.144, -5.41, 18.616], [-4.695, -3.972, 18.625], [-2.139, -2.525, 18.624]]}}], "notes_on_the_results": {"notes": ["the search could add or remove atoms at the chemical potentials given, as if from a reservoir, and the interface energy includes what that gained; had the two crystals been their only source, with pure elements left over, the same cells would give 4.67 J/m², or less if those elements reacted in turn"]}, "run_times": ["structure search with the learned potential PET-MAD, 2 runs (173 to 227 atoms): 897 to 1,099 s each on 16 vCPUs (AMD EPYC).", "r²SCAN relaxation in our DFT code (173 atoms): 684 s on 16 vCPUs (Intel Xeon).", "r²SCAN single point in our DFT code (173 atoms): 449 s on 16 vCPUs (Intel Xeon)."]}